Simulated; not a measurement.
{"formula": "Zr3Cu4Si2", "space_group": "P-62m", "property": "surface energy and work function", "of": {"face": "(1 0 -1 0)", "terminations": ["half a plane of Cu, with Si at 0.48 Å beneath it as cut", "half a plane of Cu, with ZrCu2 at 1.35 Å beneath it as cut"]}, "method": {"name": "r²SCAN on a slab", "program": "dft", "known_error": "In our r²SCAN tests, work functions were 0.2 eV too low on average and up to 0.7 (37 faces of 16 crystals), and five elements' mean surface energies within 21% of measurement; compounds' are untested."}, "notes": ["The surface stress is rough: in our test on one face of a metal, it went from 0.8 to 1.9 N/m with the mesh and the thickness.", "The cut leaves half of one plane on each side, and a face that ends in a whole plane can have very different values.", "The cut breaks 23.8 Zr–Cu (2.60 to 3.02 Å), 7.9 Cu–Cu (2.53 to 2.70 Å), 7.9 Cu–Si (2.43 Å), 7.9 Zr–Si (2.76 Å) and 7.9 Zr–Zr (3.32 Å) bonds per nm², for the two new faces together.", "The slab's two sides differ, so its energy and stress are their means, and any pair of numbers is in the order of the terminations.", "The slab is bare and stoichiometric. A learned potential (PET-OMat) chose its cut and starting positions, from which r²SCAN relaxed it, with its middle held. A reconstruction may have been missed, and no other thickness was tried."], "values": {"mean_surface_energy_J_per_m2": 2.17, "work_function_eV": [4.15, 4.09], "mean_tensile_surface_stress_averaged_over_directions_N_per_m": 1.4, "outer_atoms_move_out_from_slab_middle_A": [{"Cu": -0.24}, {"Cu": -0.31}]}, "structure": {"cell": {"a": 6.332, "c": 3.987}, "sites": [["Zr", "3f", 0.4101, 0, 0], ["Cu", "1a", 0, 0, 0], ["Cu", "3g", 0.7539, 0, 0.5], ["Si", "2d", "1/3", "2/3", 0.5]], "relaxed_in": "r²SCAN", "starting_structure": "a measured one from the Crystallography Open Database", "slab": {"atoms": 54, "thickness_A": 16.5, "surface_cell": {"a": 3.99, "b": 12.66, "gamma": 90.0}}}, "ground_state": {"method": "r²SCAN", "program": "dft", "energy_above_hull_meV_per_atom": 0, "magnetic_order": "none"}, "notes_on_the_results": {"notes": ["Another cut of this face gives 2.16 J/m², as the mean of its two sides."]}, "run_times": {"this_property": ["The learned potential PET-OMat, first guess at the structure, which DFT may not use (9 atoms): 7 s on 4 vCPUs (AMD EPYC).", "The learned potential PET-OMat, screening and relaxations of candidate slabs, 3 runs (at most 112 atoms): from 25 s (1 face) to 3.4 min (11 faces) on 16 vCPUs, summing to 4.6 min.", "r²SCAN relaxation in a fixed cell, 4 runs (cell with vacuum): from 26 s (27 atoms, 36 k-points, 5 steps) to 2.2 min (54 atoms, 30 k-points, 5 steps) on 16 vCPUs (AMD EPYC), summing to 5.3 min.", "r²SCAN single point, 5 runs: from 28 s (27 atoms, 81 k-points, cell with vacuum) to 2.7 min (54 atoms, 70 k-points, cell with vacuum) on 16 vCPUs (AMD EPYC), summing to 7.2 min.", "r²SCAN single point, 3 runs (9 atoms): from 32 s (1,377 k-points) to 2.1 min (1,728 k-points) on 4 vCPUs (AMD EPYC), summing to 4.5 min.", "Together these used 4.9 vCPU-hours.", "These runs were for 4 cuts of its faces together."]}}